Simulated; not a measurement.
{"formula": "LaRhPtGe2", "space_group": "P4/nmm", "property": "band gap", "method": {"name": "HSE06, without phonons or spin–orbit coupling", "program": "dft", "known_error": "In our tests HSE06 closed several narrow gaps, of up to 0.3 eV, and an optical one of 0.75 eV. A zero can also be false where the real crystal has a lower symmetry."}, "values": {"band_gap_eV": 0.0, "band_gap_with_spin_orbit_eV": null}, "structure": {"origin_choice": 2, "cell": {"a": 4.311, "c": 10.227}, "sites": [["La", "2c", 0.25, 0.25, 0.2539], ["Rh", "2a", 0.75, 0.25, 0], ["Pt", "2c", 0.25, 0.25, 0.6289], ["Ge", "2b", 0.75, 0.25, 0.5], ["Ge", "2c", 0.25, 0.25, 0.8761]], "relaxed_in": "r²SCAN", "starting_structure": "a guess, made by putting other elements into another crystal's structure, and relaxing or resizing it with learned potentials"}, "ground_state": {"method": "r²SCAN", "program": "dft", "energy_above_hull_meV_per_atom": 0, "band_gap_eV": 0.0, "band_gap_with_spin_orbit_eV": 0.0, "magnetic_order": "none"}, "notes_on_the_results": {"notes": ["HSE06 with spin–orbit coupling wasn't run, since so plain a metal would have no gap with it either."]}, "run_times": {"this_property": ["HSE06 single point with band energies (10 atoms, 147 k-points, bands at 8 k-points): 41 s on 16 vCPUs (AMD EPYC)."]}}